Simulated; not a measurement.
{"material": "amorphous Sn₆₈In₁₇W₁₅ oxide", "family": "amorphous oxide semiconductors", "design": {"base": "Sn", "second": "In", "second_percent": 17, "third": "W", "third_percent": 15, "fourth": null, "fourth_percent": 0}, "nominal_atomic_percent": {"In": 5.55, "O": 67.37, "Sn": 22.19, "W": 4.89}, "method": "One cell of this glass, which learned potentials quenched from the melt and DFT then relaxed. One cell's values scatter about the glass's. Springs kept the hot anions from pairing. So fast a quench leaves more disorder than a real glass has, and the composition may really crystallise or unmix. VASP then calculated the cells in r²SCAN+rVV10 at one k-point, without spin. A cell counts as relaxed if no force is over 0.15 eV/Å. A learned potential proposes how the ions follow a strain or a field, and directions in which it slides are pinned. That can leave one cell's modulus a fifth too high. The moduli are Voigt's averages, an upper bound. Neighbours are counted within 1.32 times the cation's usual distance to its three nearest anions, and their means are over the cations. The mean bond length averages each kind of bond's median. The formation energy is from the elements' crystals and molecules, whose runs had their own cutoff and k-meshes, with no correction. The electrons' responses are plain r²SCAN's. The spectrum is of independent electrons on a finer mesh, with the empty bands raised by HSE06's shift. Tauc's line is fitted where α is 30,000 to 200,000 per cm, and no gap is given where it ends well below the cells' lowest transitions. The index is at 633 nm, from ε∞ in a finite field, with that spectrum's dispersion.", "check_against_measurements": {"summary": "Against measurements on dense films and bulk glasses of oxides and oxynitrides, this method's mean error, and its root-mean-square error in a change, were: density 1% low and 5% (45 cases); Young's modulus 18% low and 21% (29 cases); index 1% high and 3% (34 cases); dielectric constant κ 3% low and 37% (76 cases); Tauc gap 13% low and 23% (31 cases, and 1 with no value). Over amorphous materials of all sorts, they were 1% high and 2% for 50 bond lengths, and 1% high and 13% for 53 coordination numbers. No formation energy or thermal conductivity was compared.", "properties": {"density": {"bar": "met", "least_change_taken_as_resolved": "12%"}, "Young's modulus": {"bar": "missed, with an error in a change of 21% (23% among films), against a bar of 11% and 64% for predicting no change", "least_change_taken_as_resolved": "26%"}, "refractive index": {"bar": "missed, with an error in a change of 4.1% among films, against a bar of 3.5% and 19% for predicting no change", "least_change_taken_as_resolved": "7%"}, "dielectric constant κ": {"bar": "missed, with an error in a change of 37% (45% among films), against a bar of 15% and 90% for predicting no change", "least_change_taken_as_resolved": "57%"}, "mean bond length": {"bar": "missed, with an error in a change of 2.7% among films, against a bar of 2% and 22% for predicting no change", "least_change_taken_as_resolved": "4%"}, "mean coordination number": {"bar": "missed, with an error in a change of 13% (15% among films), against a bar of 10% and 69% for predicting no change", "least_change_taken_as_resolved": "17%"}}}, "atoms_in_the_cell": {"In": 6, "O": 68, "Sn": 22, "W": 5}, "density_g_per_cm3": 6.902, "youngs_modulus_gpa": 123.693, "mean_coordination": 5.848, "mean_bond_length_angstrom": 2.059, "formation_energy_ev_per_atom": -1.86, "bulk_modulus_gpa": 107.138, "shear_modulus_gpa": 47.299, "failures": [], "structure_from_the_learned_potential": {"cubic_cell_side_angstrom": 10.887, "positions_angstrom": {"In": [[0.741, 6.299, 0.144], [0.947, 0.359, 9.12], [10.067, 3.405, 9.111], [7.648, 5.846, 7.711], [2.346, 8.085, 8.633], [6.33, 1.205, 1.43]], "O": [[0.569, 9.304, 7.993], [9.967, 5.08, 10.308], [4.943, 5.901, 0.726], [2.245, 4.879, 0.135], [2.088, 0.781, 3.243], [1.285, 6.382, 8.939], [0.572, 8.478, 10.855], [3.132, 5.644, 5.23], [5.466, 2.324, 3.066], [7.056, 5.27, 9.858], [0.398, 9.05, 2.845], [4.556, 10.839, 2.279], [7.318, 10.837, 0.067], [3.855, 8.072, 3.944], [4.52, 0.623, 10.676], [1.744, 10.694, 0.976], [6.083, 2.726, 5.825], [3.182, 2.918, 4.838], [4.15, 3.75, 9.757], [0.318, 7.247, 5.424], [3.033, 2.459, 1.751], [6.142, 4.798, 4.285], [2.81, 9.89, 9.52], [7.51, 0.587, 7.645], [7.532, 7.429, 0.08], [9.146, 9.193, 1.307], [5.244, 10.233, 7.556], [8.135, 4.619, 2.077], [6.465, 7.628, 8.29], [1.602, 9.628, 5.058], [1.161, 3.542, 8.359], [3.26, 8.229, 6.751], [7.266, 0.668, 5.085], [10.6, 2.719, 0.872], [2.46, 1.07, 7.768], [9.167, 4.316, 7.458], [6.516, 8.716, 5.253], [3.659, 4.941, 2.665], [8.08, 2.059, 2.522], [0.861, 4.112, 5.616], [7.999, 2.58, 9.64], [1.608, 6.485, 3.212], [5.865, 3.071, 0.518], [8.916, 9.171, 6.29], [5.362, 8.783, 0.151], [0.827, 1.296, 5.537], [10.209, 5.203, 3.738], [7.093, 10.26, 2.726], [10.135, 1.372, 8.483], [3.407, 3.985, 7.255], [8.277, 6.069, 5.695], [10.839, 0.618, 2.364], [1.674, 1.841, 10.525], [0.865, 3.185, 2.909], [10.103, 6.639, 1.499], [2.986, 8.059, 1.101], [4.598, 0.512, 5.465], [5.353, 1.885, 8.112], [6.038, 4.527, 7.66], [8.842, 9.503, 9.03], [9.794, 10.64, 4.468], [8.603, 7.914, 3.713], [10.305, 0.087, 10.673], [8.98, 3.182, 4.626], [6.164, 7.393, 2.601], [9.45, 6.995, 8.133], [3.943, 6.634, 8.994], [5.575, 6.524, 5.971]], "Sn": [[8.469, 5.733, 0.525], [7.074, 3.004, 4.006], [4.06, 4.022, 0.886], [6.146, 3.405, 9.376], [4.114, 6.956, 2.325], [9.683, 3.388, 2.594], [3.942, 1.277, 3.714], [3.643, 9.911, 0.731], [4.825, 4.617, 5.966], [1.941, 2.704, 6.62], [2.028, 4.542, 3.902], [2.3, 7.571, 5.032], [9.828, 4.735, 5.653], [4.078, 0.476, 8.793], [7.102, 9.006, 1.223], [8.504, 0.613, 9.471], [6.908, 6.783, 4.378], [2.656, 4.86, 8.976], [5.653, 6.955, 10.052], [8.024, 9.779, 4.42], [5.274, 8.328, 6.795], [10.521, 7.176, 3.434]], "W": [[6.134, 0.954, 6.496], [0.667, 0.02, 4.274], [10.818, 9.711, 1.099], [1.302, 1.767, 1.393], [9.735, 8.684, 7.756]]}}, "structure_relaxed_by_dft": {"cubic_cell_side_angstrom": 10.849, "positions_angstrom": {"In": [[0.836, 6.344, 0.213], [0.927, 0.35, 9.06], [10.051, 3.388, 9.133], [7.657, 5.828, 7.692], [2.358, 8.055, 8.593], [6.306, 1.205, 1.4]], "O": [[0.61, 9.282, 7.921], [10.007, 5.105, 10.279], [4.938, 5.865, 0.697], [2.248, 4.834, 0.16], [2.05, 0.801, 3.228], [1.304, 6.365, 8.938], [0.526, 8.495, 10.785], [3.141, 5.633, 5.208], [5.437, 2.283, 3.058], [7.072, 5.267, 9.82], [0.399, 9.051, 2.842], [4.498, 10.712, 2.307], [7.254, 10.768, 0.022], [3.829, 8.063, 3.878], [4.505, 0.622, 10.703], [1.712, 10.666, 0.986], [5.987, 2.689, 5.849], [3.171, 2.883, 4.817], [4.133, 3.69, 9.716], [0.323, 7.263, 5.426], [3.027, 2.432, 1.741], [6.187, 4.715, 4.296], [2.804, 9.849, 9.514], [7.498, 0.502, 7.582], [7.518, 7.446, 0.059], [9.075, 9.203, 1.34], [5.193, 10.193, 7.591], [8.105, 4.664, 2.03], [6.464, 7.62, 8.251], [1.623, 9.625, 5.037], [1.16, 3.531, 8.328], [3.264, 8.198, 6.713], [7.221, 0.766, 5.036], [10.532, 2.725, 0.825], [2.47, 1.077, 7.742], [9.137, 4.262, 7.449], [6.456, 8.722, 5.216], [3.677, 4.915, 2.668], [8.05, 2.066, 2.477], [0.868, 4.114, 5.586], [7.968, 2.544, 9.605], [1.583, 6.444, 3.198], [5.868, 3.074, 0.521], [8.857, 9.086, 6.257], [5.291, 8.722, 0.192], [0.792, 1.319, 5.536], [10.122, 5.205, 3.731], [7.035, 10.266, 2.715], [10.09, 1.37, 8.414], [3.408, 3.977, 7.225], [8.275, 6.061, 5.68], [10.76, 0.659, 2.371], [1.671, 1.829, 10.464], [0.849, 3.214, 2.85], [10.091, 6.684, 1.498], [2.902, 7.952, 1.05], [4.581, 0.425, 5.449], [5.357, 1.867, 8.105], [6.029, 4.535, 7.638], [8.87, 9.45, 8.99], [9.736, 10.603, 4.482], [8.55, 7.909, 3.69], [10.246, 0.133, 10.645], [8.973, 3.137, 4.614], [6.142, 7.357, 2.584], [9.464, 6.937, 8.11], [3.957, 6.6, 8.945], [5.563, 6.508, 5.914]], "Sn": [[8.498, 5.773, 0.495], [7.059, 2.847, 4.067], [4.061, 3.988, 0.89], [6.144, 3.419, 9.349], [4.105, 6.918, 2.287], [9.614, 3.412, 2.558], [3.923, 1.221, 3.705], [3.579, 9.841, 0.747], [4.832, 4.595, 5.939], [1.939, 2.705, 6.595], [2.042, 4.517, 3.886], [2.3, 7.561, 4.999], [9.791, 4.687, 5.642], [4.045, 0.505, 8.827], [7.044, 8.987, 1.23], [8.483, 0.586, 9.423], [6.906, 6.724, 4.344], [2.652, 4.83, 8.955], [5.656, 6.932, 10.005], [7.959, 9.78, 4.412], [5.265, 8.301, 6.766], [10.47, 7.173, 3.446]], "W": [[6.075, 0.912, 6.518], [0.646, 0.039, 4.265], [10.749, 9.711, 1.101], [1.281, 1.783, 1.379], [9.742, 8.622, 7.695]]}}, "run_times": ["melt and quench on the learned potential PET-MAD-S 1.6 (with VASP's single points, to correct its pressure), 6 runs (96 to 104 atoms): 2,900 to 5,510 s each on 16 vCPUs (AMD EPYC, Intel Xeon).", "r²SCAN+rVV10 relaxation in VASP, 6 runs (96 to 104 atoms): 595 to 4,581 s each on 16 vCPUs (AMD EPYC).", "r²SCAN response to a field in VASP, 4 runs (96 to 104 atoms): 1,568 to 5,190 s each on 16 vCPUs (AMD EPYC, Intel Xeon).", "r²SCAN+rVV10 force constants in VASP, 4 runs (96 to 104 atoms): 1,054 to 1,492 s each on 16 vCPUs (AMD EPYC, Intel Xeon).", "r²SCAN+rVV10 elastic constants in VASP, 5 runs (96 to 104 atoms): 1,379 to 3,129 s each on 16 vCPUs (AMD EPYC).", "HSE06 levels in VASP, 4 runs (96 to 104 atoms): 321 to 793 s each on 16 vCPUs (AMD EPYC).", "r²SCAN optical spectrum in VASP, 4 runs (96 to 104 atoms): 1,572 to 2,755 s each on 16 vCPUs (AMD EPYC, Intel Xeon).", "r²SCAN+rVV10 elastic constants in VASP, with no result: 1,912 s on 16 vCPUs (Intel Xeon)."]}